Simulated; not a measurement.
{"formula": "BaMgSe2", "space_group": "Pnma", "property": "band gap", "method": {"name": "HSE06, without phonons or spin–orbit coupling, but for the values that name the coupling", "program": "dft", "known_error": "In our tests on 150 semiconductors to which it gave 1 to 4 eV, HSE06 missed the measured gap by 0.3 eV on average, and was up to about 1 eV too narrow in ionic ones."}, "values": {"band_gap_eV": 2.52, "gap_type": "direct", "valence_top_at": "Γ", "conduction_bottom_at": "Γ", "least_direct_gap_eV": 2.52, "band_gap_with_spin_orbit_eV": 2.48}, "structure": {"cell": {"a": 7.407, "b": 4.364, "c": 13.894}, "sites": [["Ba", "4c", 0.1197, 0.25, 0.1394], ["Mg", "4c", 0.4067, 0.25, 0.8904], ["Se", "4c", 0.1307, 0.25, 0.7527], ["Se", "4c", 0.2111, 0.25, 0.4756]], "relaxed_in": "r²SCAN+rVV10", "starting_structure": "a calculated one from the Alexandria database"}, "ground_state": {"method": "r²SCAN+rVV10", "program": "dft", "energy_above_hull_meV_per_atom": 24, "band_gap_eV": 2.06, "magnetic_order": "none"}, "notes_on_the_results": {"notes": ["The gap with spin–orbit coupling is HSE06's, less the 0.04 eV that the coupling takes from the gap in r²SCAN on this structure."]}, "run_times": {"this_property": ["HSE06 single point with band energies (16 atoms, 30 k-points, bands at 2 k-points): 30 s on 16 vCPUs (AMD EPYC).", "r²SCAN single point (16 atoms, 24 k-points): 15 s on 4 vCPUs (AMD EPYC).", "r²SCAN single point (16 atoms, 135 k-points): 5 s on 16 vCPUs (AMD EPYC).", "r²SCAN single point with band energies (16 atoms, 24 k-points, bands at 44 k-points): 6 s on 16 vCPUs (AMD EPYC).", "r²SCAN single point with band energies (16 atoms, 24 k-points, bands at 4 k-points): 16 s on 4 vCPUs (AMD EPYC).", "r²SCAN+SOC single point with band energies (16 atoms, 24 k-points, with a search for the band edges over many further k-points): 18 s on 16 vCPUs (AMD EPYC).", "Together these used 18 vCPU-minutes.", "Of these, the runs added for a study of the band edges with spin–orbit coupling (methods run: r²SCAN, r²SCAN+SOC) used 9.8 vCPU-minutes.", "A calculation may also rest on runs that weren't added for it."]}}